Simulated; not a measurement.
{"formula": "La6IrIn2", "space_group": "P-62m", "property": "plasma frequency and Fermi velocity", "method": {"name": "r²SCAN", "program": "The DFT code and BoltzTraP2 26.3.1", "known_error": "In our tests on 28 metals, its plasma frequencies missed the measured ones by 13% in the median and were mostly too high, most of all in the magnets Fe and FeSn, at 1.7 and 2.6 times the measured."}, "notes": ["BoltzTraP2 interpolated the bands from 828 irreducible k-points. The sums over the Fermi surface are at 300 K, without spin–orbit coupling. The plasma frequency is Drude's, unscreened. All electrons are taken to have one mean free path λ, which isn't calculated. Correlations that make electrons heavier are left out.", "These are the figures of the magnetic order that is given, and can change much with that order."], "caution": "The crystal's structure or ground state is in some doubt; see the notes after the results.", "structure": {"cell": {"a": 9.153, "c": 3.985}, "sites": [["La", "3f", 0.4011, 0, 0], ["La", "3g", 0.7651, 0, 0.5], ["Ir", "1a", 0, 0, 0], ["In", "2d", "1/3", "2/3", 0.5]], "relaxed_in": "r²SCAN", "starting_structure": "a calculated one from the Alexandria database"}, "values": {"plasma_frequency_eV": 1.94, "rms_fermi_velocity_1e5_m_per_s": 2.02, "resistivity_times_mean_free_path_1e-16_ohm_m2": 29.9, "lowest_plasma_frequency_eV": 1.56, "highest_plasma_frequency_eV": 2.53, "resistivity_times_mean_free_path_along_best_axis_1e-16_ohm_m2": 18.5, "resistivity_times_mean_free_path_along_worst_axis_1e-16_ohm_m2": 43.4, "spin_polarisation_of_current_percent": 29}, "ground_state": {"method": "r²SCAN", "program": "dft", "energy_above_hull_meV_per_atom": 50, "magnetic_order": "ferrimagnetic", "kind_of_order_is_decided_in_this_method": false}, "notes_on_the_results": {"notes": ["The plasma frequency is 1.56 eV in the ab plane and 2.53 along c, with a root mean square of 1.94.", "The resistivity times λ is 43.4 × 10⁻¹⁶ Ω m² in the ab plane and 18.5 along c, with a harmonic mean of 29.9.", "The mean plasma frequency is 1.56 eV for the majority spin and 1.15 eV for the minority spin, which add in squares. In these sums the two spins have 0.72 and 0.42 states per eV and atom, with root-mean-square velocities of 2.04 and 1.97 × 10⁵ m/s. With one relaxation time, the current's spin polarisation is 29%, in favour of the majority spin.", "The remaining notes are on the crystal's structure and ground state.", "The magnetic order is undecided, since the lowest states are too close to rank with confidence. DFT often gives a metal weak moments that the real one lacks, so this one's may not be real.", "In its magnetic order, a distortion shifts atoms by up to 0.04 Å, which is averaged out in the structure that is given."]}, "run_times": {"this_property": ["r²SCAN single point with band energies, 7 runs (9 atoms, 432 k-points, spin-polarised): from 1.7 min (bands at 54 k-points) to 3.1 min (bands at 828 k-points) on 16 vCPUs (AMD EPYC), summing to 16 min.", "BoltzTraP2, band interpolation and Boltzmann transport, 4 runs (9 atoms, 17 bands): from 5 s (132 irreducible k-points) to 15 s (828 irreducible k-points) on 4 vCPUs (Intel Xeon), summing to 36 s.", "Together these used 4.3 vCPU-hours."]}}